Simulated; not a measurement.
{"formula": "ZrRhPt", "space_group": "P6_3/mmc", "property": "orbital make-up of the electronic states", "method": {"name": "r²SCAN, with Löwdin's projections of the states", "program": "our DFT code", "known_error": "In our tests on 61 crystals, our DFT code and VASP agreed within 0.05 eV on a centre and 1 point on a share nine times in ten, but another choice of orbitals often changes a share by 10 to 60% of itself, and typically moves a centre by 0.1 eV, or by 0.3 for an early metal's d and 0.7 for a metal's p."}, "notes": ["Our DFT code projects the states on free atoms' orbitals, made orthogonal by Löwdin's method, and our own script averages over energy, so counts and shares are approximate.", "A shell's centre is the mean energy of the middle 80% of its filled states, over all its element's atoms, and its marks are the means around their 10% and 90% points. Its count includes its share of the bonds, so a formally empty shell has one too.", "Energies are from the Fermi level, and states are counted down to −12 eV, or −17 for Zr 4d. A shell may have gaps between its marks, so its centre is a mean and needn't be a level. Weight in a distant band can pull a mark far out, and the centre too.", "Densities of states are of both spins, and are converged to about 5%, except beside narrow peaks and in dips. Those at the Fermi level are averaged over about 0.1 eV, so beside a steep edge they take in its tail.", "The rest of the states lies in shells that aren't named, such as most elements' outer s, or in no orbital, as between the atoms. Most metals' empty p shells aren't projected on, so their neighbours' counts and shares take in part of that weight.", "These states are calculated without spin–orbit coupling, which would split Pt 5d."], "values": {"filled_shells": {"Zr 4d": {"electrons_per_atom": 2.9, "centre_eV": -3.27, "lower_mark_eV": -5.5, "upper_mark_eV": -0.8}, "Rh 4d": {"electrons_per_atom": 8.4, "centre_eV": -2.71, "lower_mark_eV": -4.9, "upper_mark_eV": -1.2}, "Pt 5d": {"electrons_per_atom": 8.9, "centre_eV": -3.7, "lower_mark_eV": -5.3, "upper_mark_eV": -1.6}}, "states_at_the_fermi_level_per_eV_per_atom": 0.56, "mean_states_per_eV_per_atom_in_ranges_from_the_fermi_level": {"−1.5 to 0 eV": 0.62, "−0.3 to 0 eV": 0.56, "0 to 0.3 eV": 0.59, "0 to 1.5 eV": 0.61}, "shares_at_the_fermi_level_percent": {"Zr 4d": 38, "Rh 4d": 24, "Pt 5d": 14, "the rest": 25}, "states_at_the_fermi_level_per_eV_per_atom_of_its_element": {"Zr 4d": 0.64, "Rh 4d": 0.4, "Pt 5d": 0.23}}, "structure": {"cell": {"a": 4.549, "c": 5.529}, "sites": [["Zr", "2c", "1/3", "2/3", 0.25], ["Rh", "2d", "1/3", "2/3", 0.75], ["Pt", "2a", 0, 0, 0]], "relaxed_in": "r²SCAN", "starting_structure": "a calculated one from the Alexandria database"}, "ground_state": {"method": "r²SCAN", "program": "our DFT code", "energy_above_hull_meV_per_atom": 54, "magnetic_order": "none"}, "notes_on_the_results": {"notes": ["Within 1.5 eV of the Fermi level the density of states, per eV and atom and averaged over about 0.1 eV, is highest (1.21) at the lower end of that range. Within 1.5 eV of the Fermi level it is lowest (0.36) at +0.60 eV."]}, "run_times": {"this_property": ["Our DFT code, r²SCAN single point with density of states (6 atoms, 567 k-points, 3,468-point k-mesh for the density of states): 28 s on 4 vCPUs (AMD EPYC)."]}}